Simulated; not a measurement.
{"formula": "Co3NiRh4", "space_group": "I4/mmm", "property": "magnetic ground state among collinear orders", "method": {"name": "r²SCAN", "program": "dft", "known_error": "On metals of V to Ni other than oxides and halides in our tests, it told rightly whether a magnet has a net moment or is an antiferromagnet in 82 of 96, made strong magnets' net moments 14% too large on average, and gave moments to 13 of 22 that have no magnetic order. Its competing phases and elements may have used any of our builds. Put on one zero, their energies agreed within 0.13 meV per atom in nine of ten, but about one magnetic run in fifty ended in another state."}, "notes": ["The moments are spins alone, and a site's is that within a sphere whose radius is about 0.4 of its atom's shortest bond.", "A label such as Co1 counts that element's sites, in the structure's order.", "Moments that are too large can reverse the polarisation's sign, as they do in iron.", "r²SCAN puts the magnetic metals Cr, Fe and Co too low in energy beside many of their compounds, so one that has been made can seem unstable, most of all where that element is among its competing phases.", "In our tests r²SCAN made most magnetic metals' net moments too large, a few by over half. A weak moment can be several times too large, and even a large one may not be real."], "caution": "Some of these results are doubtful; see the notes after them.", "structure": {"cell": {"a": 3.8, "c": 14.034}, "sites": [["Co", "2a", 0, 0, 0], ["Co", "4e", 0, 0, 0.2503], ["Ni", "2b", 0, 0, 0.5], ["Rh", "8g", 0, 0.5, 0.1244]], "relaxed_in": "r²SCAN", "starting_structure": "a calculated one from the Alexandria database"}, "values": {"magnetic_order": "ferromagnetic", "kind_of_order_is_decided_in_this_method": true, "net_moment_μB_per_formula_unit": 11.08, "magnetisation_T": 1.27, "site_moments_μB": {"Co1": 2.29, "Co2": 2.24, "Ni": 0.96, "Rh": 0.96}, "spin_polarisation_at_fermi_level_percent": -55, "list_of_orders": [{"order": "parallel spins", "energy_meV_per_magnetic_atom": 0}, {"order": "spins opposed in none of the Co1–Ni pairs at 2.68 Å and all of the Co2–Ni pairs at 3.52 Å (no moment on Rh)", "energy_meV_per_magnetic_atom": 97}, {"order": "spins opposed in none of the Co1–Ni pairs at 2.68 Å and all of the Co2–Ni pairs at 3.52 Å (0.1 μB on Rh)", "energy_meV_per_magnetic_atom": 101}, {"order": "spins opposed in all of the Co1–Rh pairs at 2.58 Å, none of the Ni–Rh pairs at 2.58 Å, none of the Co2–Rh pairs at 2.59 Å, all of the Co1–Ni pairs at 2.68 Å and none of the Co2–Ni pairs at 3.52 Å (0.7 μB on Ni and 0.4 μB on Rh)", "energy_meV_per_magnetic_atom": 129}]}, "ground_state": {"method": "r²SCAN", "program": "dft", "energy_above_hull_meV_per_atom": 36}, "notes_on_the_results": {"notes": ["By their coarse meshes of k-points, the list's energies can be several meV off.", "The polarisation is averaged over about 0.1 eV, and is negative since it favours the minority spin.", "This is the lowest state found from 33 collinear starts. The list's distances and energies, per Co or Ni atom, are from rougher runs with fewer k-points, on the structure relaxed from parallel spins. With the two compared states relaxed and with the full k-points, the best other state lies 91 meV per Co or Ni atom higher. The list leaves out further states, from +105 up.", "The ground state leaves out spin–orbit coupling, which is strong on Rh, and can change or remove the moments, and with them the order and any gap."]}}